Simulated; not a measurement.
{"formula": "Sc4HfRh5", "space_group": "P4/mmm", "property": "Bader charges", "method": {"name": "r²SCAN, with Bader's analysis of the density", "program": "our DFT code", "known_error": "In our tests on over 100 crystals, our DFT code's and VASP's mean charges of an element differed by 0.01 e in the median, and by about 0.3 e at most, in perchlorates, where our DFT code's match a calculation with all the electrons."}, "notes": ["A Bader charge is not an oxidation state: in a salt it's usually smaller, and in an alloy it also counts how the atoms share the space.", "Our own script averages the atoms' charges, and gives any maximum of the density on a bond between two like atoms of a non-metal or metalloid to those atoms.", "Electrons between the atoms, as in an electride, count as an atom's unless the density has a maximum there.", "The values leave out spin–orbit coupling."], "structure": {"cell": {"a": 3.231, "c": 16.049}, "sites": [["Sc", "2g", 0, 0, 0.203], ["Sc", "2g", 0, 0, 0.4008], ["Hf", "1a", 0, 0, 0], ["Rh", "1d", 0.5, 0.5, 0.5], ["Rh", "2h", 0.5, 0.5, 0.0975], ["Rh", "2h", 0.5, 0.5, 0.2998]], "relaxed_in": "r²SCAN", "starting_structure": "a calculated one from the Alexandria database"}, "values": {"mean_charges_e": {"Sc": 1.58, "Hf": 1.67, "Rh": -1.6}, "mean_basin_volumes_Å3": {"Sc": 10.2, "Hf": 12.8, "Rh": 22.8}}, "ground_state": {"method": "r²SCAN", "program": "our DFT code", "energy_above_hull_meV_per_atom": 7, "magnetic_order": "none"}, "run_times": {"this_property": ["Our DFT code, r²SCAN single point with Bader charges (10 atoms, 512 k-points): 27 s on 4 vCPUs (AMD EPYC)."]}}